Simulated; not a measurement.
{"formula": "C34H30N4S2", "space_group": "P-1", "property": "Bader charges", "method": {"name": "r²SCAN+rVV10, with Bader's analysis of the density", "program": "our DFT code", "known_error": "In our tests on over 100 crystals, our DFT code's and VASP's mean charges of an element differed by 0.01 e in the median, and by about 0.3 e at most, in perchlorates, where our DFT code's match a calculation with all the electrons."}, "notes": ["Sites are numbered by element in the order of the structure's list, and are given only where an element's atoms differ by 0.05 e or more.", "A Bader charge is not an oxidation state: in a salt it's usually smaller, and in an alloy it also counts how the atoms share the space.", "Our own script averages the atoms' charges, and gives any maximum of the density on a bond between two like atoms of a non-metal or metalloid to those atoms."], "caution": "The crystal's structure or ground state is in some doubt; see the notes after the results.", "values": {"mean_charges_e": {"C": 0.11, "H": 0.02, "N": -1.23, "S": 0.38}, "charges_of_unlike_sites_e": {"C1": 0.01, "C2": 0.95, "C3": -0.28, "C4": 0.21, "C5": 0.05, "C6": 0.0, "C7": -0.2, "C8": 0.03, "C9": 0.95, "C10": 0.03, "C11": -0.03, "C12": 0.02, "C13": -0.01, "C14": 0.05, "C15": 0.03, "C16": 0.04, "C17": 0.0, "H1": 0.01, "H2": 0.0, "H3": 0.0, "H4": -0.03, "H5": -0.01, "H6": -0.01, "H7": 0.1, "H8": 0.02, "H9": -0.01, "H10": 0.0, "H11": 0.03, "H12": -0.02, "H13": 0.12, "H14": 0.01, "H15": 0.03}, "mean_basin_volumes_Å3": {"C": 9.5, "H": 6.7, "N": 21.9, "S": 23.5}}, "structure": {"cell": {"a": 4.51, "b": 9.098, "c": 16.825, "alpha": 74.85, "beta": 89.22, "gamma": 89.68}, "sites": [["C", "2i", 0.0061, 0.4064, 0.1612], ["C", "2i", 0.0625, 0.9309, 0.7851], ["C", "2i", 0.1024, 0.5519, 0.1196], ["C", "2i", 0.1316, 0.1429, 0.1499], ["C", "2i", 0.1573, 0.2988, 0.1252], ["C", "2i", 0.2044, 0.5927, 0.7754], ["C", "2i", 0.2651, 0.4478, 0.7698], ["C", "2i", 0.2738, 0.3658, 0.6379], ["C", "2i", 0.2925, 0.0415, 0.1144], ["C", "2i", 0.2826, 0.2627, 0.5124], ["C", "2i", 0.2764, 0.1599, 0.3865], ["C", "2i", 0.3127, 0.5446, 0.0549], ["C", "2i", 0.3481, 0.3883, 0.0578], ["C", "2i", 0.4533, 0.3967, 0.7085], ["C", "2i", 0.4656, 0.3068, 0.5778], ["C", "2i", 0.4673, 0.2075, 0.4494], ["C", "2i", 0.4644, 0.658, 0.9975], ["H", "2i", 0.102, 0.2818, 0.6638], ["H", "2i", 0.1123, 0.0747, 0.4168], ["H", "2i", 0.1258, 0.1731, 0.5428], ["H", "2i", 0.1459, 0.3599, 0.4803], ["H", "2i", 0.1585, 0.4702, 0.6054], ["H", "2i", 0.1528, 0.2571, 0.3494], ["H", "2i", 0.3093, 0.692, 0.7354], ["H", "2i", 0.4082, 0.1103, 0.3451], ["H", "2i", 0.3699, 0.6069, 0.4515], ["H", "2i", 0.3936, 0.888, 0.5184], ["H", "2i", 0.3782, 0.5162, 0.3158], ["H", "2i", 0.378, 0.7028, 0.5819], ["H", "2i", 0.4381, 0.7761, 0.998], ["H", "2i", 0.4093, 0.793, 0.388], ["H", "2i", 0.4281, 0.7078, 0.2611], ["N", "2i", 0.2219, 0.9953, 0.7333], ["N", "2i", 0.4171, 0.9511, 0.0893], ["S", "2i", 0.0643, 0.3126, 0.8432]], "relaxed_in": "r²SCAN+rVV10", "starting_structure": "a measured one from the Crystallography Open Database"}, "ground_state": {"method": "r²SCAN+rVV10", "program": "our DFT code", "energy_above_hull_meV_per_atom": 220, "magnetic_order": "none"}, "notes_on_the_results": {"notes": ["The remaining notes are on the crystal's structure and ground state.", "The crystal's relaxation moved far from the starting structure.", "Its volume ends 8% smaller than in the measured structure from which it began. The calculation leaves out thermal and zero-point expansion.", "In r²SCAN+rVV10, a gap as narrow as this crystal's is often half the real one, or less."]}, "run_times": {"this_property": ["Our DFT code, r²SCAN+rVV10 single point with Bader charges (70 atoms, 64 k-points): 32 s on 16 vCPUs (AMD EPYC)."]}}